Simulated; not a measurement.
{"material": "amorphous Si₄₃N₂₇C₂₁H₉ at 2.811 g/cm³", "nominal_atomic_percent": {"C": 21.0, "H": 9.0, "N": 27.0, "Si": 43.0}, "how_its_cells_were_made": "Learned potentials (NEPs) cooled 6 melts of about 108 atoms (starting temperature 4000 K) at 8.8 to 35 K/ps, at the stated density. Of several coolings of each, the amorphous one of lowest energy was annealed by the learned potential PET-MAD. The amorphous ones were 3 from the NEP fitted to PBEsol. VASP, in r²SCAN+rVV10 without spin, then relaxed each glass's atoms at 0 K. Springs hindered gas molecules from forming while it was hot. The density is an input. So fast a quench leaves far more dangling bonds than a real film has, and the composition may really crystallise or unmix.", "cell": "Number 3 of 3. One cell's values scatter about the glass's.", "atoms_in_the_cell": {"C": 23, "H": 9, "N": 29, "Si": 46}, "structure": {"method": "A learned potential's quench, last relaxed in r²SCAN+rVV10 by our DFT code.", "cubic_cell_side_angstrom": 10.542, "positions_angstrom": {"C": [[3.06, 4.92, 8.21], [3.68, 4.45, 3.04], [7.71, 0.19, 3.95], [4.04, 9.3, 0.83], [8.69, 8.99, 1.47], [10.33, 8.2, 4.28], [0.32, 5.81, 7.4], [9.09, 5.32, 5.12], [5.3, 1.96, 7.03], [8.26, 2.37, 6.04], [4.89, 1.35, 9.97], [4.19, 6.65, 5.63], [1.71, 0.74, 0.05], [6.63, 9.43, 9.69], [7.1, 7.72, 5.3], [3.87, 1.41, 2.15], [5.88, 4.16, 9.16], [1.82, 10.11, 2.96], [3.83, 3.85, 5.92], [1.24, 2.53, 2.82], [6.3, 5.29, 3.68], [0.89, 3.19, 6.04], [4.81, 9.5, 4.02]], "H": [[0.44, 3.26, 2.7], [8.73, 10.53, 4.29], [1.24, 6.34, 7.6], [2.71, 7.62, 7.69], [7.82, 7.87, 7.91], [10.09, 6.57, 7.41], [7.07, 7.78, 6.41], [9.33, 7.76, 6.65], [10.08, 0.67, 1.8]], "N": [[4.84, 7.16, 8.87], [2.31, 9.04, 5.65], [1.34, 8.32, 0.5], [10.09, 5.89, 10.21], [7.01, 10.2, 6.72], [2.19, 5.72, 0.51], [10.4, 1.28, 8.08], [8.34, 3.76, 0.18], [0.37, 0.72, 5.21], [3.12, 1.4, 4.85], [3.42, 3.64, 0.48], [7.39, 6.6, 10.21], [8.22, 3.1, 3.09], [2.65, 1.98, 8.09], [7.58, 1.16, 0.99], [0.18, 6.71, 2.22], [1.04, 9.34, 8.27], [5.8, 2.48, 4.24], [7.48, 1.68, 8.82], [1.55, 5.63, 4.68], [2.7, 7.58, 3.17], [5.1, 5.86, 0.88], [5.98, 3.33, 1.49], [6.49, 4.92, 6.49], [0.9, 3.59, 9.41], [8.13, 5.75, 2.02], [6.32, 7.87, 1.86], [3.87, 9.84, 8.23], [8.76, 4.24, 8.13]], "Si": [[9.95, 10.17, 8.52], [3.81, 6.47, 7.6], [1.21, 1.87, 9.09], [4.77, 8.87, 9.5], [3.51, 0.35, 3.53], [2.49, 8.76, 1.81], [2.46, 9.19, 7.37], [7.38, 8.21, 0.46], [7.62, 2.81, 1.46], [10.28, 4.79, 8.81], [8.56, 5.49, 0.38], [7.5, 2.02, 4.32], [5.45, 9.3, 2.17], [7.65, 3.4, 9.18], [5.43, 3.75, 3.1], [6.0, 6.15, 5.27], [0.34, 4.94, 5.72], [4.51, 2.28, 5.39], [2.95, 2.92, 2.23], [7.56, 10.36, 2.12], [6.67, 0.74, 10.08], [0.99, 0.91, 1.87], [3.63, 0.6, 0.59], [9.68, 8.07, 2.54], [6.37, 6.22, 2.09], [5.79, 5.97, 9.81], [6.59, 9.57, 5.03], [7.7, 9.33, 8.1], [1.48, 2.01, 4.66], [0.94, 9.7, 4.62], [8.96, 7.29, 5.31], [5.22, 3.94, 7.33], [8.12, 4.29, 6.47], [2.49, 3.48, 7.12], [0.78, 6.66, 0.62], [5.05, 3.12, 0.01], [0.93, 9.65, 10.03], [1.13, 6.92, 3.65], [3.61, 5.26, 1.38], [2.36, 4.48, 9.84], [8.13, 4.83, 3.51], [10.16, 1.82, 6.43], [4.17, 1.12, 8.26], [7.04, 1.38, 7.13], [3.27, 5.16, 4.76], [3.58, 8.2, 4.65]]}}, "density": {"method": "It's an input.", "g_per_cm3": 2.81}, "pressure": {"method": "The static pressure at that density, in r²SCAN+rVV10 by our DFT code.", "known_error": "It was within 1.5 GPa of VASP's in 19 films. It depends on the quench, and isn't a prediction of a deposited film's stress.", "gpa": -5.3}, "thermal_conductivity": {"method": "Calculated by the harmonic theory of Allen and Feldman, in r²SCAN+rVV10 without spin, by our plane-wave PAW DFT code. That relaxed the cell's atoms again at its volume, to 0.003 eV/Å, and found its force constants by perturbation theory, at 500 eV and the k-point (¼, ¼, ¼). They were interpolated to 4×4×4 wavevectors, with the long-ranged forces of the Born charges. A mode's diffusivity sums its couplings to the others by the heat flux, and we gave that sum's delta function a Gaussian's standard deviation of 1.8 meV, which is four spacings of the lower half of the modes. The modes have Bose–Einstein statistics, and the structure is frozen at every temperature. Anharmonicity, the long free paths of sound waves, any electrons' heat and a film's interfaces are left out.", "known_error": "It failed its check, and can read far too low. For 17 films of silicon nitride, silicon and carbon at room temperature, it gave a median 0.7 of the measured value, and 0.4 to 1.0 for eight in ten. It told them apart no better than one constant does. Hydrogenated silicon came out at a third of the measured value, and a bulk diamond-like carbon at under a tenth. Three carbon films read 0.8 to 1.5 at room temperature, and 0.4 to 0.9 at 100 K.", "cautions": ["Some of these results are doubtful; see the notes after them."], "at_300_k_w_per_m_k": 1.32, "along_x_y_and_z_at_300_k_w_per_m_k": [1.1, 1.35, 1.51], "by_temperature_w_per_m_k": {"100 K": 0.492, "150 K": 0.795, "200 K": 1.03, "250 K": 1.19, "300 K": 1.32, "400 K": 1.48, "500 K": 1.58, "600 K": 1.64}, "notes_on_the_results": {"cautions": ["In this cell, halving or doubling the Gaussian changes the value at 300 K by 11%.", "In this cell, halving or doubling the Gaussian changes the value at 100 K by 26%."]}}, "dielectric_response": {"method": "Perturbation theory in r²SCAN+rVV10 by our DFT code, on a shifted 2×2×2 mesh, with the ions' part from the harmonic modes at Γ. One soft mode can dominate that part in a cell.", "known_error": "These weren't checked against measurements, and defect levels in a quenched cell's gap can inflate them. In 16 cells the electronic constant was a median 7% above that of a method in VASP, and the static one 11%.", "electronic_dielectric_constant": 5.41, "static_dielectric_constant": 9.63, "mean_born_charges_e": {"C": -2.35, "H": -0.24, "N": -2.73, "Si": 2.94}}, "notes_on_the_results": {"remarks": ["3 of the 6 melts ended with crystallites or stacked layers, and are left out."]}, "run_times": ["r²SCAN+rVV10 relaxation, perturbation theory with a field and Allen–Feldman sums in our DFT code (107 atoms): 612 s on 16 vCPUs (AMD EPYC)."]}